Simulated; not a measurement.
{"formula": "Rb2AgAsS4", "space_group": "P-1", "property": "surface energy and band edges", "of": {"face": "(1 0 -1)", "termination": "Ag, with Rb2S2 at 0.79 Å beneath it as cut"}, "method": {"name": "r²SCAN+rVV10 on a slab, with HSE06 for the band edges that are marked so", "program": "dft", "known_error": "In our tests on ten faces, ionisation energies were on average 0.4 eV off in HSE06 and 0.8 in r²SCAN, and up to 1.1 and 1.7 too low (MgO), and seven faces' affinities 0.3 and 0.4 eV off on average, and up to 0.9 and 1.2; the surface energy is untested."}, "notes": ["The band edges are the crystal's own, and leave out the face's states in the gap.", "The cut breaks 8.4 Rb–S (3.39 to 3.57 Å) and 2.8 Ag–S (2.52 Å) bonds per nm², for the two new faces together.", "The slab is bare and stoichiometric. A learned potential (PET-OMat) chose its cut and starting positions, from which r²SCAN+rVV10 relaxed it, with its middle held. A reconstruction may have been missed.", "The remaining notes are on the crystal's structure and ground state.", "r²SCAN+rVV10 puts Cu's and Ag's filled d levels too high, so such a compound's gap is typically 0.6 to 1.1 eV too narrow, and can close."], "structure": {"cell": {"a": 6.708, "b": 6.953, "c": 10.945, "alpha": 94.98, "beta": 108.74, "gamma": 111.09}, "sites": [["Rb", "2i", 0.0578, 0.0174, 0.306], ["Rb", "2i", 0.3472, 0.7324, 0.1023], ["Ag", "2i", 0.3017, 0.5985, 0.4159], ["As", "2i", 0.3629, 0.6442, 0.7357], ["S", "2i", 0.055, 0.5637, 0.785], ["S", "2i", 0.3295, 0.224, 0.086], ["S", "2i", 0.3311, 0.3549, 0.6188], ["S", "2i", 0.3759, 0.877, 0.614]], "relaxed_in": "r²SCAN+rVV10", "starting_structure": "a calculated one from the Open Quantum Materials Database", "slab": {"atoms": 48, "thickness_A": 18.4, "surface_cell": {"a": 6.95, "b": 10.92, "gamma": 70.8}}}, "values": {"surface_energy_J_per_m2": 0.26, "ionisation_energy_eV": 4.83, "electron_affinity_eV": 2.95, "ionisation_energy_hse06_eV": 5.26, "electron_affinity_hse06_eV": 2.59, "gap_at_face_eV": 1.6, "filled_surface_states_above_valence_top_eV": 0.28, "tensile_surface_stress_averaged_over_directions_N_per_m": 0.0, "outer_atoms_move_out_from_slab_middle_A": {"Ag": -0.89}}, "ground_state": {"method": "r²SCAN+rVV10", "program": "dft", "energy_above_hull_meV_per_atom": 0, "magnetic_order": "none"}, "run_times": {"this_property": ["The learned potential PET-OMat, first guess at the structure, which DFT may not use (16 atoms): 15 s on 4 vCPUs (AMD EPYC).", "The learned potential PET-OMat, screening and relaxations of candidate slabs, 3 runs (at most 128 atoms): from 42 s (1 face) to 9.6 min (18 faces) on 16 vCPUs (AMD EPYC), summing to 11 min.", "r²SCAN+rVV10 relaxation in a fixed cell, 8 runs (cell with vacuum): from 22 s (48 atoms, 6 k-points, 5 steps) to 68 s (48 atoms, 9 k-points, 6 steps) on 16 vCPUs, summing to 4.4 min.", "r²SCAN+rVV10 single point, 12 runs (cell with vacuum): from 7 s (32 atoms, 4 k-points) to 23 s (32 atoms, 9 k-points) on 16 vCPUs, summing to 3.2 min.", "r²SCAN+rVV10 single point, 3 runs (16 atoms): from 7 s (24 k-points) to 10 s (3×3×3 k-mesh) on 4 vCPUs (AMD EPYC), summing to 27 s.", "r²SCAN+rVV10 single point with band energies, 4 runs (48 atoms, cell with vacuum): from 41 s (6 k-points, bands at 17 k-points) to 66 s (9 k-points, bands at 20 k-points) on 16 vCPUs (Intel Xeon), summing to 3.4 min.", "r²SCAN+rVV10 single point with band energies, 2 runs (16 atoms, bands at 1 k-point): 6 s (18 k-points) and 10 s (24 k-points) on 4 vCPUs (AMD EPYC).", "HSE06 single point with band energies (16 atoms, 24 k-points, bands at 1 k-point): 17 s on 32 vCPUs (AMD EPYC).", "HSE06 single point, 4 runs (32 atoms, 4 k-points, cell with vacuum): 31 to 74 s each on 16 vCPUs, summing to 3.2 min.", "Together these used 6.9 vCPU-hours.", "These runs were for 4 cuts of its faces together."]}}